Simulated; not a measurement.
{"material": "AlN with Mg on 12.5% of the cation sites and Hf on 12.5% of the cation sites, with the dopants filling adjacent basal planes in turn, stress-free", "series": ["AlN with 6 Mg on cation sites and 6 Hf on cation sites, in a cell of 48 formula units, stress-free: the dopants' arrangement changes", "AlN with n Mg on cation sites and n Hf on cation sites, in a cell of 48 formula units, with the dopants filling adjacent basal planes in turn, stress-free: the number n changes"], "method": "Plane-wave PAW DFT in our DFT code, with static nuclei, in a neutral periodic cell of 48 formula units, Al36Mg6Hf6N48. Structures were searched with the learned potential PET-MAD, which also proposed the steps, and relaxed on r²SCAN+rVV10's forces at the k-point (¼, ¼, ¼). Values in r²SCAN, PBEsol and LDA are each relaxed again in that functional, on its own lattice, and HSE06's are single points on the r²SCAN+rVV10 structures. Energies, gaps and charges are taken on four k-points that include Γ, after a search for lower electronic states, which also tries spin in the main method, and in the others if the gap is narrow. A gap is between the last filled and the first empty level there, a defect's included. The smooth cutoff is centred at 570 eV, or 510 eV in HSE06. The cell's size and c/a are free, and it keeps its hexagonal shape. Coordinations are Hoppe's effective ones, with their weighted bond lengths. The dopants' and vacancies' sites aren't searched again in the reversed state, so it can differ in energy. Uniform reversal is a climbing elastic band on which the columns of atoms along c are held in step. The atoms are otherwise free. A barrier is its top over the starting state. That top wasn't tested for a second unstable direction, so a lower way may lie beside it. The polarisation is half the charge that a reversal moves along c, by Berry phases. Those phases, and the images' and the reversed state's energies, are at (¼, ¼, ¼). The steepest slope is the field along c at which the band's own path would run downhill throughout. Nothing is relaxed in a field, so it only estimates the intrinsic coercive field. Real films switch by nuclei and moving walls, at lower fields. The free path holds no atoms, and its barrier depends on the cell's size. It was searched with PET-MAD, on which its way between the saddles rests. The other methods have only the saddle that is highest in the main one.", "known_errors": ["The checks against measurements give mean differences, for r²SCAN+rVV10 unless another method is named. Our marks were set beforehand. A value's is in brackets, and changes between compositions or stresses have to be within 50% of their size, with 80% going the right way.", "The polarisation, against the remanent one of AlScN, AlBN, AlYN, AlGdN, GaScN and ZnMgO films: 7% off on 15 values (mark 10%); the changes are 37% off; 6 of 6 go the right way. This met our marks.", "The steepest slope of a uniform reversal's energy against its polarisation, in stress-free cells, against alloy films' coercive fields: 4.0 times as large on 9 values (mark 50%). This missed our marks. In clamped AlScN it's 6 times. Films switch by nuclei and moving walls.", "That slope's relative changes, against those of coercive fields: the changes are 39% off; 12 of 14 go the right way. This met our marks.", "Barriers have no measured values. Other dopants weren't checked, nor the effects of vacancies.", "VASP's r²SCAN+rVV10 differs by 1% on 6 barriers (of 228 meV per formula unit on average).", "In undoped crystals, on 24 barriers (of 409 meV per formula unit on average), the differences from the RPA are 3% for r²SCAN+rVV10, 4% for r²SCAN, 8% for PBEsol, 4% for LDA and 2% for HSE06.", "The free path is searched twice, the second time harder, and the lower sound one is kept. ", "Our DFT code warns that the Berry phases' mesh is coarse, but 2×2×4 k-points changed 7 polarisations by 0.2% at most.", "Another quasi-random arrangement of the dopants changed 12 uniform barriers by 4% on average, and 19 meV per formula unit at most."], "starting_state": {"r²SCAN+rVV10": {"a_A": 3.176, "c_A": 5.124, "c_over_a": 1.613, "mean_u": 0.3799, "least_and_most_buckling_of_a_column_A": [0.55, 0.7], "volume_per_cation_site_A3": 22.38, "by_element": {"Mg": {"coordination": 3.9, "bond_A": 2.014, "bader_charge_e": 1.69}, "Al": {"coordination": 4.0, "bond_A": 1.91, "bader_charge_e": 2.5}, "Hf": {"coordination": 3.9, "bond_A": 2.006, "bader_charge_e": 2.25}, "N": {"coordination": 3.9, "bond_A": 1.931, "bader_charge_e": -2.36}}}, "gap_eV": {"r²SCAN+rVV10": 2.61, "HSE06": 3.37}}, "uniform_reversal": {"by the layered hexagonal structure": {"motion": "Each buckled layer flattens, and buckles the other way.", "barrier_meV_per_formula_unit": {"r²SCAN+rVV10": 169.2, "r²SCAN": 177.9, "PBEsol": 141.6, "LDA": 139.9, "HSE06": 165.4}, "polarisation_uC_per_cm2": {"r²SCAN+rVV10": 127.5, "r²SCAN": 127.2, "PBEsol": 126.4, "LDA": 128.5}, "steepest_slope_as_a_field_there_and_back_MV_per_cm": {"r²SCAN+rVV10": [26.1, 26.1], "r²SCAN": [26.8, 26.8], "PBEsol": [22.2, 22.2], "LDA": [22.3, 22.3]}, "reversed_state's_energy_meV_per_formula_unit": {"r²SCAN+rVV10": 0.0, "r²SCAN": 0.0, "PBEsol": -0.1, "LDA": -0.1}, "r²SCAN+rVV10": {"anions'_mean_travel_against_the_cations_A": 1.231, "effective_charge_of_an_anion_over_that_travel_e": -2.9, "images": {"charge_switched_uC_per_cm2": [0.0, 7.1, 18.3, 34.8, 57.7, 86.8, 128.8, 168.8, 197.8, 220.6, 237.0, 248.0, 255.1], "energy_meV_per_formula_unit": [0.0, 15.0, 55.6, 108.4, 152.6, 169.0, 157.8, 169.0, 152.1, 107.7, 54.9, 15.0, 0.0], "largest_force_left_eV_per_A": 0.03}}, "top": {"r²SCAN+rVV10": {"a_A": 3.368, "c_A": 4.349, "c_over_a": 1.291, "mean_u": 0.5364, "least_and_most_buckling_of_a_column_A": [-0.18, -0.14], "volume_per_cation_site_A3": 21.36, "by_element": {"Mg": {"coordination": 3.9, "bond_A": 1.975, "bader_charge_e": 1.7}, "Al": {"coordination": 4.4, "bond_A": 1.966, "bader_charge_e": 2.51}, "Hf": {"coordination": 4.3, "bond_A": 2.022, "bader_charge_e": 2.33}, "N": {"coordination": 4.3, "bond_A": 1.975, "bader_charge_e": -2.39}}}, "gap_eV": {"r²SCAN+rVV10": 3.2, "HSE06": 3.9}}}}, "lowest_free_path_found": {"search": "PET-MAD relaxed 10 paths, towards 1 reversed state. The one that was kept, by its r²SCAN+rVV10 top, began as the route by the layered hexagonal structure, taken by single columns. It has 21 high summits in PET-MAD, of which r²SCAN+rVV10 refined 1.", "barrier_meV_per_formula_unit": {"r²SCAN+rVV10": 82.3, "r²SCAN": 78.0, "PBEsol": 78.8, "LDA": 83.0, "HSE06": 76.1}, "r²SCAN+rVV10": {"barrier_eV_per_cell": 3.95, "barrier_over_the_lowest_uniform_one": 0.49, "columns_at_the_top": {"under a fifth of the way": 13, "on their way": 1, "over four fifths of the way": 10}}, "top": {"r²SCAN+rVV10": {"a_A": 3.179, "c_A": 5.225, "c_over_a": 1.644, "mean_u": 0.4826, "least_and_most_buckling_of_a_column_A": [-0.74, 0.73], "volume_per_cation_site_A3": 22.86, "by_element": {"Mg": {"coordination": 3.8, "bond_A": 2.014, "bader_charge_e": 1.69}, "Al": {"coordination": 3.9, "bond_A": 1.906, "bader_charge_e": 2.5}, "Hf": {"coordination": 3.8, "bond_A": 2.007, "bader_charge_e": 2.26}, "N": {"coordination": 3.9, "bond_A": 1.928, "bader_charge_e": -2.37}}}, "gap_eV": {"r²SCAN+rVV10": 2.78, "HSE06": 3.55}}}, "changes": {"from": "AlN with Mg on 12.5% of the cation sites and Hf on 12.5% of the cation sites, stress-free", "the barrier to uniform reversal by the layered hexagonal structure, in meV per formula unit": {"r²SCAN+rVV10": 52.8, "r²SCAN": 52.5, "PBEsol": 51.8, "LDA": 54.1, "HSE06": 50.3, "methods_agree_on_the_sign": "yes"}, "the barrier on the lowest free path found, in meV per formula unit": {"r²SCAN+rVV10": 16.1, "r²SCAN": 14.6, "PBEsol": 15.7, "LDA": 17.2, "HSE06": 13.5, "methods_agree_on_the_sign": "yes"}, "the polarisation that reverses by the layered hexagonal structure, in μC/cm²": {"r²SCAN+rVV10": 8.8, "r²SCAN": 8.2, "PBEsol": 9.0, "LDA": 9.8, "methods_agree_on_the_sign": "yes"}}, "r²SCAN+rVV10_structure_at_the_top_by_the_layered_hexagonal_structure": {"cell_A": [[10.103, 0.0, 0.0], [0.0, 11.666, 0.0], [0.0, 0.0, 8.697]], "fractional_positions": {"Mg": "0.0002 0.0004 0.9557; 0.1674 0.2512 0.9580; 0.4993 0.2512 0.9579; 0.3333 0.4976 0.9578; 0.6664 0.0004 0.9556; 0.8333 0.7530 0.9547", "Al": "0.0058 0.1631 0.2173; 0.1715 0.4132 0.2177; 0.9923 0.0001 0.4662; 0.1660 0.2491 0.4642; 0.0059 0.1655 0.7040; 0.1696 0.4148 0.7033; 0.9942 0.6697 0.2308; 0.1617 0.9202 0.2307; 0.0042 0.4990 0.4548; 0.1681 0.7503 0.4546; 0.9958 0.6664 0.6925; 0.1652 0.9193 0.6925; 0.3333 0.1733 0.2160; 0.4952 0.4132 0.2175; 0.3333 0.0032 0.4549; 0.5006 0.2492 0.4643; 0.3333 0.1711 0.7051; 0.4971 0.4148 0.7034; 0.3334 0.6616 0.2271; 0.5050 0.9202 0.2308; 0.3334 0.4976 0.4634; 0.4985 0.7503 0.4546; 0.3333 0.6639 0.6954; 0.5014 0.9193 0.6924; 0.6609 0.1631 0.2173; 0.8334 0.4132 0.2353; 0.6744 0.0001 0.4662; 0.8333 0.2437 0.4561; 0.6607 0.1655 0.7040; 0.8333 0.4146 0.6890; 0.6725 0.6697 0.2308; 0.8333 0.9190 0.1911; 0.6624 0.4990 0.4548; 0.8334 0.7591 0.4661; 0.6709 0.6664 0.6925; 0.8333 0.9187 0.7262", "Hf": "0.0019 0.4991 0.9666; 0.1640 0.7509 0.9666; 0.3333 0.0051 0.9668; 0.5028 0.7509 0.9665; 0.8333 0.2415 0.9658; 0.6648 0.4991 0.9667", "N": "0.9962 0.9985 0.2428; 0.1676 0.2505 0.2431; 0.9985 0.1673 0.4759; 0.1653 0.4180 0.4763; 0.0070 0.0015 0.7121; 0.1676 0.2517 0.7124; 0.0049 0.1645 0.9858; 0.1682 0.4173 0.9849; 0.9994 0.4995 0.2348; 0.1665 0.7490 0.2346; 0.0028 0.6657 0.4696; 0.1692 0.9151 0.4687; 0.9969 0.4999 0.7195; 0.1655 0.7494 0.7193; 0.9952 0.6679 0.9930; 0.1652 0.9180 0.9938; 0.3333 0.0030 0.2345; 0.4991 0.2505 0.2431; 0.3333 0.1651 0.4784; 0.5013 0.4179 0.4765; 0.3333 0.9977 0.7199; 0.4991 0.2517 0.7123; 0.3333 0.1714 0.9831; 0.4985 0.4173 0.9846; 0.3334 0.4986 0.2426; 0.5002 0.7489 0.2346; 0.3333 0.6684 0.4718; 0.4974 0.9151 0.4687; 0.3333 0.5014 0.7122; 0.5012 0.7494 0.7193; 0.3334 0.6650 0.9893; 0.5015 0.9180 0.9940; 0.6705 0.9985 0.2428; 0.8333 0.2477 0.2347; 0.6682 0.1673 0.4759; 0.8333 0.4163 0.4683; 0.6597 0.0015 0.7121; 0.8333 0.2517 0.7197; 0.6618 0.1644 0.9857; 0.8334 0.4126 0.9950; 0.6673 0.4995 0.2348; 0.8334 0.7555 0.2439; 0.6638 0.6657 0.4695; 0.8333 0.9178 0.4950; 0.6698 0.4999 0.7195; 0.8333 0.7442 0.7106; 0.6715 0.6678 0.9931; 0.8333 0.9178 0.9636"}}, "run_times": ["one route's r²SCAN+rVV10 relaxations and elastic bands in our DFT code, with starts and steps from PET-MAD (96 atoms): 887 s on 8 vCPUs (AMD EPYC 9755).", "a search for paths with PET-MAD, and its r²SCAN+rVV10 saddles in our DFT code, 2 runs (96 atoms): 2,928 to 4,559 s each on 16 vCPUs (AMD EPYC 9755, Intel Xeon 6975P-C).", "r²SCAN+rVV10 single points in our DFT code, with a search for lower electronic states and Bader charges (96 atoms): 726 s on 8 vCPUs (AMD EPYC 9755).", "the phases, bands and saddle relaxed again in r²SCAN, in our DFT code, with steps from PET-MAD (96 atoms): 358 s on 8 vCPUs (AMD EPYC 9755).", "r²SCAN single points in our DFT code, with a search for lower electronic states (96 atoms): 424 s on 8 vCPUs (AMD EPYC 9755).", "the phases, bands and saddle relaxed again in PBEsol, in our DFT code, with steps from PET-MAD (96 atoms): 350 s on 8 vCPUs (AMD EPYC 9755).", "PBEsol single points in our DFT code, with a search for lower electronic states (96 atoms): 88 s on 8 vCPUs (AMD EPYC 9755).", "the phases, bands and saddle relaxed again in LDA, in our DFT code, with steps from PET-MAD (96 atoms): 310 s on 8 vCPUs (AMD EPYC 9755).", "LDA single points in our DFT code, with a search for lower electronic states (96 atoms): 97 s on 8 vCPUs (AMD EPYC 9755).", "HSE06 single points in our DFT code, with a search for lower electronic states (96 atoms): 40 s on one H100.", "r²SCAN+rVV10 single points in our DFT code, with a search for lower electronic states and Berry phases (96 atoms): 545 s on 8 vCPUs (AMD EPYC 9755).", "r²SCAN single points in our DFT code, with a search for lower electronic states and Berry phases (96 atoms): 421 s on 8 vCPUs (AMD EPYC 9755).", "PBEsol single points in our DFT code, with a search for lower electronic states and Berry phases (96 atoms): 123 s on 8 vCPUs (AMD EPYC 9755).", "LDA single points in our DFT code, with a search for lower electronic states and Berry phases (96 atoms): 119 s on 8 vCPUs (AMD EPYC 9755)."]}